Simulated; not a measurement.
{"formula": "RbCeScCl6", "space_group": "C2/c", "property": "magnetic ground state among collinear orders", "method": {"name": "r²SCAN+U (U = 1 eV on Ce)", "program": "dft", "known_error": "On oxides and halides of Ce and uranium we have tested it on only two measured magnets, which are too few to give its error."}, "notes": ["The moments are spins alone, and a site's is that within a sphere whose radius is about 0.4 of its atom's shortest bond."], "caution": "Some of these results are doubtful; see the notes after them.", "values": {"magnetic_order": "ferromagnetic", "kind_of_order_is_decided_in_this_method": false, "net_moment_μB_per_formula_unit": 2.0, "magnetisation_T": 0.076, "site_moments_μB": {"Ce": 1.23, "Sc": 0.44}, "list_of_orders": [{"order": "spins opposed in all of the Sc–Sc pairs at 6.90 Å and all of the Ce–Sc pairs at 7.31 Å", "energy_meV_per_magnetic_atom": -0.5}, {"order": "spins opposed in half of the Sc–Sc pairs at 6.90 Å and half of the Ce–Sc pairs at 7.31 Å", "energy_meV_per_magnetic_atom": -0.4}, {"order": "spins opposed in all of the Sc–Sc pairs at 6.90 Å and half of the Ce–Sc pairs at 7.31 Å", "energy_meV_per_magnetic_atom": -0.4}, {"order": "parallel spins", "energy_meV_per_magnetic_atom": 0}, {"order": "Ce opposed to Sc (spins opposed in none of the Sc–Sc pairs at 6.90 Å and all of the Ce–Sc pairs at 7.31 Å)", "energy_meV_per_magnetic_atom": 75}]}, "structure": {"cell": {"a": 7.009, "b": 11.898, "c": 14.617, "beta": 91.11}, "sites": [["Rb", "4a", 0, 0, 0], ["Ce", "4e", 0, 0.3456, 0.25], ["Sc", "4e", 0, 0.6589, 0.25], ["Cl", "8f", 0.1304, 0.4836, 0.6368], ["Cl", "8f", 0.1587, 0.186, 0.6493], ["Cl", "8f", 0.1959, 0.1742, 0.1513]], "relaxed_in": "r²SCAN+U (U = 1 eV on Ce)", "starting_structure": "a calculated one from the Alexandria database"}, "ground_state": {"method": "r²SCAN+U", "program": "dft", "energy_above_hull_meV_per_atom": 42}, "notes_on_the_results": {"notes": ["By their coarse meshes of k-points, the list's energies can be several meV off.", "The crystal's relaxation began in space group P-31c with 18 atoms in the primitive cell, and didn't keep that symmetry.", "The magnetic order is undecided, since the lowest states are too close to rank with confidence. One of them has opposed spins and no net moment, and the values are for another.", "This is the lowest state found from 22 collinear starts. The list's distances and energies, per Ce or Sc atom, are from rougher runs with fewer k-points, on the structure relaxed from parallel spins. With the full k-points, and relaxed only where that promised a gain, the best other state lies within 0.1 meV per Ce or Sc atom of it. The gap depends on the order: in r²SCAN+U and on the same k-points, another state, with opposed spins and no net moment, has a gap that is 0.10 eV wider. The list leaves out further states, from −0.4 up. In the list, the state at +75 is a metal.", "The electrons with a U may settle in several states, and this is the lowest that a search found in this cell. The moment on Ce is the spin alone, without the orbital moment, which opposes the spin and is usually larger. A run that starts from free atoms' orbitals, with high parallel spins, ends instead in a metal. That lies 3 meV per atom above the lowest state that a search of the orbitals finds, with both on a starting guess that a learned potential had relaxed and DFT hadn't.", "The crystal has moments on Sc, which has no U, and in our tests on such compounds the gap in r²SCAN+U was typically a third of HSE06's."]}}